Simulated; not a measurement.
{"formula": "YScBrCl2", "space_group": "C2/m", "property": "Bader charges", "method": {"name": "r²SCAN+rVV10, with Bader's analysis of the density", "program": "our DFT code", "known_error": "In our tests on over 100 crystals, our DFT code's and VASP's mean charges of an element differed by 0.01 e in the median, and by about 0.3 e at most, in perchlorates, where our DFT code's match a calculation with all the electrons."}, "notes": ["A Bader charge is not an oxidation state: in a salt it's usually smaller, and in an alloy it also counts how the atoms share the space.", "Our own script averages the atoms' charges, and gives any maximum of the density on a bond between two like atoms of a non-metal or metalloid to those atoms."], "caution": "The crystal's structure or ground state is in some doubt; see the notes after the results.", "values": {"mean_charges_e": {"Y": 1.62, "Sc": 0.69, "Br": -0.75, "Cl": -0.78}, "mean_basin_volumes_Å3": {"Y": 17.8, "Sc": 20.0, "Br": 32.7, "Cl": 29.2}}, "structure": {"cell": {"a": 16.312, "b": 3.669, "c": 10.767, "beta": 123.52}, "sites": [["Y", "4i", 0.1371, 0, 0.2861], ["Sc", "4i", 0.4237, 0, 0.0376], ["Br", "4i", 0.2271, 0, 0.1263], ["Cl", "4i", 0.0433, 0, 0.7655], ["Cl", "4i", 0.3396, 0, 0.502]], "relaxed_in": "r²SCAN+rVV10", "starting_structure": "a calculated one from the Open Quantum Materials Database"}, "ground_state": {"method": "r²SCAN+rVV10", "program": "our DFT code", "energy_above_hull_meV_per_atom": 20, "magnetic_order": "none"}, "notes_on_the_results": {"notes": ["The basins leave out 4% of the cell, where the density is under 0.001 electrons per bohr³.", "The remaining notes are on the crystal's structure and ground state.", "At its size, the gap in r²SCAN+rVV10 is typically 20 to 40% too narrow, by our tests, and can be under half the real one."]}, "run_times": {"this_property": ["Our DFT code, r²SCAN+rVV10 single point with Bader charges (10 atoms, 160 k-points): 16 s on 16 vCPUs (Intel Xeon)."]}}